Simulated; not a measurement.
{"formula": "CuV2F12", "space_group": "P-1", "property": "dielectric response", "method": {"name": "r²SCAN+rVV10 finite displacements for the vibrations and the Born charges, by forces and Berry phases, and HSE06 perturbation theory for the electronic permittivity, at 0 K, in its magnetic order", "program": "dft", "known_error": "In our tests of this method on magnetic insulators in which HSE06 gave a value, most of them with a U, the electronic permittivity was typically 5% from the measured one (12 crystals, whose mean errors reached 10%), and the static one typically 7% (15, many measured at room temperature, whose mean errors reached 21%), but no tested crystal was made of layers or chains."}, "notes": ["Perturbation theory here doesn't take r²SCAN with spin, so the electronic permittivity is HSE06's, on the same structure.", "The indices and the reflectance, at normal incidence, hold well below the gap and above the vibrations, and the polarisability is by Clausius and Mossotti's relation. A single permittivity is a mean over directions, and the single index and the reflectance follow from the mean electronic permittivity. The principal indices are listed lowest first, and the birefringence is their spread.", "Tensors have x along a and y in the plane of a and b, and a Born tensor is that of the atom at its site's listed position, with a row for each direction of the field. An element's sites are numbered in the structure's order.", "The listed frequencies are harmonic, at Γ and transverse, with each degenerate set given once. Stability away from Γ wasn't calculated.", "The remaining notes are on the crystal's structure and ground state.", "Without a U, the gap in r²SCAN+rVV10 of a compound with moments on an open d shell can be several times too narrow.", "r²SCAN+rVV10 can choose the wrong magnetic order, or give one to a crystal that really has none."], "caution": "Some of these results are doubtful; see the notes after them.", "structure": {"cell": {"a": 4.825, "b": 5.131, "c": 8.432, "alpha": 75.56, "beta": 87.9, "gamma": 62.92}, "sites": [["Cu", "1a", 0, 0, 0], ["V", "2i", 0.2285, 0.5108, 0.7321], ["F", "2i", 0.1705, 0.2662, 0.2781], ["F", "2i", 0.1937, 0.2551, 0.9312], ["F", "2i", 0.2068, 0.2691, 0.6307], ["F", "2i", 0.2576, 0.7393, 0.8708], ["F", "2i", 0.2849, 0.741, 0.5632], ["F", "2i", 0.3601, 0.7124, 0.2124]], "relaxed_in": "r²SCAN+rVV10", "starting_structure": "a guess, made by putting other elements into another crystal's structure, and relaxing or resizing it with learned potentials"}, "values": {"static_permittivity": 5.96, "electronic_permittivity": 2.66, "ionic_permittivity": 3.31, "refractive_index": 1.63, "principal_refractive_indices": [1.607, 1.64, 1.643], "birefringence": 0.036, "reflectance_below_the_gap": 0.057, "electronic_polarisability_Å3_per_formula_unit": 15.2, "static_permittivity_tensor": [[5.84, 0.58, -0.22], [0.58, 6.72, -0.09], [-0.22, -0.09, 5.33]], "electronic_permittivity_tensor": [[2.68, 0.01, -0.03], [0.01, 2.7, 0.01], [-0.03, 0.01, 2.6]], "born_charges_e": [{"site": "Cu", "mean": 2.28, "tensor": [[2.19, 0.22, 0.15], [0.11, 2.72, 0.06], [-0.48, 0.05, 1.93]]}, {"site": "V", "mean": 5.07, "tensor": [[5.06, -0.07, -0.39], [0.28, 5.12, -0.06], [0.14, 0.04, 5.04]]}, {"site": "F1", "mean": -0.9, "tensor": [[-1.33, 0.66, -0.04], [0.58, -0.91, 0.03], [-0.21, 0.15, -0.47]]}, {"site": "F2", "mean": -1.15, "tensor": [[-1.14, -0.56, 0.79], [-0.51, -0.96, 0.67], [0.55, 0.5, -1.35]]}, {"site": "F3", "mean": -0.88, "tensor": [[-0.64, -0.42, -0.21], [-0.45, -1.16, -0.45], [-0.37, -0.65, -0.85]]}, {"site": "F4", "mean": -1.18, "tensor": [[-0.67, -0.29, -0.21], [-0.35, -1.81, -0.97], [-0.2, -0.76, -1.08]]}, {"site": "F5", "mean": -0.94, "tensor": [[-0.68, -0.23, 0.5], [-0.26, -0.63, 0.41], [0.59, 0.49, -1.52]]}, {"site": "F6", "mean": -1.15, "tensor": [[-1.71, 0.79, -0.51], [0.66, -1.0, 0.35], [-0.27, 0.2, -0.75]]}], "infrared_active_frequencies_cm-1": [89, 106, 121, 146, 159, 187, 205, 242, 258, 288, 296, 312, 323, 369, 383, 489, 522, 614, 717, 736, 740], "permittivity_that_each_adds": [0.05, 0.0, 0.06, 0.24, 0.25, 0.04, 0.19, 0.24, 0.41, 0.19, 0.23, 0.03, 0.01, 0.05, 0.11, 0.27, 0.23, 0.21, 0.21, 0.16, 0.13], "other_optical_frequencies_cm-1": [77, 87, 99, 115, 130, 152, 190, 199, 215, 263, 314, 319, 331, 354, 369, 383, 506, 654, 716, 733, 796], "highest_polar_longitudinal_frequency_cm-1": 830}, "ground_state": {"method": "r²SCAN+rVV10", "program": "dft", "energy_above_hull_meV_per_atom": 0, "magnetic_order": "ferromagnetic", "kind_of_order_is_decided_in_this_method": false}, "notes_on_the_results": {"notes": ["Light that passes straight through the layers has indices of 1.635 and 1.643, which differ by 0.008.", "For a field straight across the layers the static permittivity is 5.33. Of the 3.31 that the ions add to the mean permittivity, 0.41 comes from the vibration at 258 cm⁻¹ (kinetic energy 66% F, 20% Cu and 14% V) and 0.27 from that at 489 cm⁻¹ (89% F and 10% Cu). The lowest vibration that adds 0.1 or more is at 146 cm⁻¹ (50% Cu and 47% F), and adds 0.24. The polar vibrations' mean frequency, weighted by what each adds and taken over inverse squares, is 253 cm⁻¹. That leaves out those under 121 cm⁻¹, which together add only 0.05.", "The lowest optical vibration's kinetic energy is 80% F and 20% V, and the highest one's 69% F and 31% V.", "Where the gap without exact exchange is narrow or closed, as it is here, HSE06's electronic permittivity can be far off.", "The structure's symmetry forbids piezoelectricity.", "For comparison, the crystal was relaxed again and calculated wholly in PBEsol, with a U of 7 eV on Cu and 2.4 eV on V, without dispersion forces. Its volume there is 18.8% larger. Its gap on the k-mesh is then 3.09 eV. That gives a mean electronic permittivity of 2.54 and a static one of 5.31, with the lowest vibration at 51 cm⁻¹. That relaxation, and any run in PBEsol with phonons or Berry phases, count in this record's times, but not in its values.", "The remaining notes are on the crystal's structure and ground state.", "The magnetic order is undecided, since the lowest states are too close to rank with confidence."]}, "run_times": {"this_property": ["r²SCAN+rVV10 finite-difference Γ-point phonons with their ground state (15 atoms, 144 k-points, spin-polarised): 7.0 min on 16 vCPUs (AMD EPYC).", "r²SCAN+rVV10 single point with Berry-phase polarisation, 46 runs (15 atoms, 320 k-points, spin-polarised): 21 to 52 s each on 16 vCPUs (AMD EPYC), summing to 31 min.", "HSE06 single point (15 atoms, 60 k-points, spin-polarised): 49 s on 16 vCPUs (AMD EPYC).", "HSE06 DFPT permittivity and Born charges with their ground state (15 atoms, 60 k-points, further k-points of its own for the field's response, spin-polarised): 5.0 min on 32 vCPUs (AMD EPYC).", "PBEsol+U single point, 4 runs (15 atoms, spin-polarised): from 9 s (32 k-points, light settings) to 19 s (75 k-points) on 4 vCPUs (AMD EPYC), summing to 55 s.", "PBEsol+U search for the lowest filling of the orbitals, 2 runs (15 atoms, 18 k-points, spin-polarised, light settings): 10 to 16 s each on 4 vCPUs (AMD EPYC).", "PBEsol+U relaxation, 3 runs (15 atoms, spin-polarised): from 11 s (60 k-points, 2 steps) to 41 s (75 k-points, 15 steps) on 16 vCPUs (AMD EPYC), summing to 76 s.", "PBEsol+U single point with band energies, 2 runs (15 atoms, 196 k-points, spin-polarised): 19 s (bands at 36 k-points) and 20 s (bands at 133 k-points) on 16 vCPUs (AMD EPYC).", "PBEsol+U DFPT Γ-point phonons, permittivity and Born charges with their ground state (15 atoms, 60 k-points, further k-points of its own for the field's response, spin-polarised): 95 s on 16 vCPUs (AMD EPYC).", "Together these used 14 vCPU-hours."]}}